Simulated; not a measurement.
{"formula": "InAlS3", "space_group": "P6_1", "property": "band gap", "method": {"name": "HSE06, without phonons or spin–orbit coupling, but for the values that name the coupling", "program": "dft", "known_error": "In our tests on 150 semiconductors to which it gave 1 to 4 eV, HSE06 missed the measured gap by 0.3 eV on average, and was up to about 1 eV too narrow in ionic ones."}, "notes": ["HSE06's band edges were sought on its k-mesh, at points where the ground state's bands lie at or near their edges, and where its own levels pointed to a narrower gap. So a place that symmetry doesn't fix is usually taken from those bands, and is only rough.", "Coordinates of k are in the reciprocal axes of the conventional cell."], "structure": {"cell": {"a": 6.777, "c": 17.971}, "sites": [["In", "6a", 0.0001, 0.3331, 0], ["Al", "6a", 0.018, 0.3337, 0.6381], ["S", "6a", 0.0053, 0.2942, 0.5115], ["S", "6a", 0.0306, 0.66, 0.3519], ["S", "6a", 0.0334, 0.3654, 0.1495]], "relaxed_in": "r²SCAN", "starting_structure": "a calculated one from the Materials Project"}, "values": {"band_gap_eV": 3.44, "gap_type": "indirect", "valence_top_at": "near k = (0.17, 0, 0.33)", "conduction_bottom_at": "Γ", "least_direct_gap_eV": 3.53, "least_direct_gap_at": "near k = (0, 0, 0.11)", "band_gap_with_spin_orbit_eV": 3.43}, "ground_state": {"method": "r²SCAN", "program": "dft", "energy_above_hull_meV_per_atom": 0, "band_gap_eV": 2.9, "magnetic_order": "none"}, "notes_on_the_results": {"notes": ["At their nearest, the two edges' k-points lie 0.21 Å⁻¹ apart.", "The gap with spin–orbit coupling is HSE06's, less the 0.01 eV that the coupling takes from the gap in r²SCAN on this structure."]}, "run_times": {"this_property": ["HSE06 single point with band energies (30 atoms, 32 k-points, bands at 4 k-points): 52 s on 32 vCPUs (AMD EPYC).", "r²SCAN+SOC single point with band energies (30 atoms, 32 k-points, with a search for the band edges over many further k-points): 91 s on 16 vCPUs (AMD EPYC).", "Together these used 52 vCPU-minutes.", "Of these, the runs added for a study of the band edges with spin–orbit coupling (methods run: r²SCAN+SOC) used 24 vCPU-minutes.", "A calculation may also rest on runs that weren't added for it."]}}